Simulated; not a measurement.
{"formula": "KCN", "space_group": "Pmmn", "property": "dielectric response", "method": {"name": "r²SCAN perturbation theory, at 0 K", "program": "dft", "known_error": "In our tests against measurements, in r²SCAN, electronic permittivities of main-group and closed-shell compounds were typically 4% too high (65 crystals), and static ones under 20 were 4% off (85, mostly measured at room temperature)."}, "notes": ["The indices and the reflectance, at normal incidence, hold well below the gap and above the vibrations, and the polarisability is by Clausius and Mossotti's relation. A single permittivity is a mean over directions, and the single index and the reflectance follow from the mean electronic permittivity. The principal indices are listed lowest first, and the birefringence is their spread.", "Tensors have x along a and y in the plane of a and b, and a Born tensor is that of the atom at its site's listed position, with a row for each direction of the field.", "The listed frequencies are harmonic, at Γ and transverse, with each degenerate set given once. Stability away from Γ wasn't calculated.", "The remaining notes are on the crystal's structure and ground state.", "The gap in r²SCAN is typically 20 to 30% too narrow, by our tests."], "structure": {"origin_choice": 2, "cell": {"a": 4.199, "b": 6.085, "c": 5.3}, "sites": [["K", "2a", 0.25, 0.25, 0.225], ["C", "2b", 0.25, 0.75, 0.3593], ["N", "2b", 0.25, 0.75, 0.1387]], "relaxed_in": "r²SCAN", "starting_structure": "a calculated one from the Materials Cloud three-dimensional crystals database, as copied in the data set Massive Atomic Diversity"}, "values": {"static_permittivity": 4.44, "electronic_permittivity": 2.03, "ionic_permittivity": 2.41, "refractive_index": 1.42, "principal_refractive_indices": [1.386, 1.395, 1.487], "birefringence": 0.102, "reflectance_below_the_gap": 0.031, "electronic_polarisability_Å3_per_formula_unit": 4.12, "static_permittivity_tensor": [[4.41, 0, 0], [0, 4.54, 0], [0, 0, 4.36]], "electronic_permittivity_tensor": [[1.92, 0, 0], [0, 1.95, 0], [0, 0, 2.21]], "born_charges_e": [{"site": "K", "mean": 1.11, "tensor": [[1.1, 0, 0], [0, 1.12, 0], [0, 0, 1.12]]}, {"site": "C", "mean": -0.4, "tensor": [[-0.57, 0, 0], [0, -0.59, 0], [0, 0, -0.04]]}, {"site": "N", "mean": -0.71, "tensor": [[-0.52, 0, 0], [0, -0.52, 0], [0, 0, -1.09]]}], "infrared_active_frequencies_cm-1": [97, 105, 164, 165, 167, 2140], "permittivity_that_each_adds": [0.25, 0.22, 0.61, 0.72, 0.61, 0.0], "other_optical_frequencies_cm-1": [57, 62, 114, 128, 137, 167, 167, 194, 2141], "highest_polar_longitudinal_frequency_cm-1": 2143}, "measured": ["Measured on KCN (Fm-3m): refractive index 1.41 (single crystal, at 589 nm, 298 K).", "Measured on KCN (cubic, Fm-3m): refractive index 1.41 (at 589 nm).", "Measured on KCN (Fm-3m): static permittivity 6.15 (298 K, at 2 MHz).", "Measured on KCN (cubic, Fm-3m): static permittivity 6.2 (at 2 MHz)."], "ground_state": {"method": "r²SCAN", "program": "dft", "energy_above_hull_meV_per_atom": 121, "magnetic_order": "none"}, "notes_on_the_results": {"notes": ["Of the 2.41 that the ions add to the mean permittivity, 0.72 comes from the vibration at 165 cm⁻¹ (kinetic energy 40% K, 32% N and 28% C), 0.61 from that at 167 cm⁻¹ (64% C and 32% K) and 0.61 from that at 164 cm⁻¹ (53% N and 37% K). The lowest vibration that adds 0.1 or more is at 97 cm⁻¹ (74% N and 18% C), and adds 0.25. The polar vibrations' mean frequency, weighted by what each adds and taken over inverse squares, is 143 cm⁻¹.", "The lowest optical vibration's kinetic energy is 64% K, 19% N and 16% C, and the highest one's 54% C and 46% N.", "The structure's symmetry forbids piezoelectricity."]}, "run_times": {"this_property": ["r²SCAN DFPT Γ-point phonons, permittivity and Born charges with their ground state (6 atoms, 72 k-points, further k-points of its own for the field's response): 31 s on 4 vCPUs (Intel Xeon)."]}}